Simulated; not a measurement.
{"material": "amorphous Al₀.₇Zr₀.₃O₁N₀.₄₃ on GaN", "family": "amorphous insulators on GaN and silicon carbide", "design": {"channel": "GaN", "host": "Al", "guest": "Zr", "share": 0.3, "nitrogen": 0.3}, "what": "one periodic stack of amorphous Al₀.₇Zr₀.₃O₁N₀.₄₃ and GaN(0001), with two interfaces", "formula": "Al37Ga120Zr16H18N145O59", "method": "Quenched from the melt with the learned potential PET-MAD, and partly relaxed in r²SCAN with the channel's inner planes held. The barriers use this stack's line-up, HSE06 edges for the channel, and dielectric-dependent PBE0 edges for the vibrating glass. The channel is two mirrored halves, whose backs are capped with hydrogen and face each other across a gap.", "check_against_measurements": {"summary": "Barriers for holes were compared with 18 photoemission values from three groups, mostly of simple oxides on GaN. A change of insulator within one group's values was 0.63 eV off, against 1.03 eV for predicting no change, but among the metal oxides alone it was hardly better than predicting no change. Barriers for electrons failed the same check (1.6 eV off, no better than no change), and oxynitrides, the interface's own dipole and the other properties are unchecked.", "properties": {"barrier for holes": {"bar": "missed, with an error in a change of 0.63 eV, where 0.5 was allowed and predicting no change gives 1.03", "least_change_taken_as_resolved": "0.65 eV"}}, "failed": {"barrier for electrons": "an error in a change of 1.63 eV, against a bar of 0.50 and 1.60 for predicting no change"}}, "known_limit": "Against 12 measured cases on GaN and SiC, ten of this method's conduction edges were within about 0.8 eV, as often high as low. MgO's was about 3 eV too low, and that of an oxide of Al and Ti 1.5 eV too high. So a change in the barrier for electrons between insulators was no better than predicting none.", "caveats": ["By our own rule, a cell is partly crystallised if its cations' strongest Bragg peak is over half a perfect crystal's. Glassy ones have 0.15 to 0.4 of it, and some lie between.", "The hybrid's gaps of these glasses can miss those of real films by about 2 eV either way. Silica's is 9.9 eV against a measured 8.9 (Afanas'ev and Stesmans, 2000), and MgO's barriers on GaN are 2.3 eV for holes and 0.1 for electrons, against a measured 1.2 and 2.8 (Supardan and colleagues, 2019)."], "against_photoemission": "This very pair wasn't compared. In the check's Al₂O₃ on GaN, the insulator's conduction edge over the channel's valence edge is 0.13 eV above the median of 3 series of measurements (whose values span 0.8 eV), and the barrier for holes is within 0.1 eV of the median of 2 series of measurements (whose values span 0.8 eV). Nitrogen moves the valence edge, and this design may miss by another amount.", "quench_ps": 13.8, "partly_crystallised": false, "strongest_bragg_peak_of_the_cations": 0.211, "barriers_ev": {"electrons": 1.572, "holes": 0.275}, "r2scan_gap_at_one_k_point_ev": 1.824, "largest_force_left_ev_angstrom": 0.06, "structure_from_learned_potential": {"lattice_angstrom": [[9.567, 5.524, 0.0], [-9.567, 5.524, 0.0], [0.0, 0.0, 45.575]], "sites_fractional": [["Ga", 0.0059, 0.5067, 0.6166], ["Ga", 0.1712, 0.8411, 0.6191], ["Ga", 0.0157, 0.0115, 0.6145], ["Ga", 0.1699, 0.3416, 0.6152], ["Ga", 0.344, 0.6766, 0.612], ["Ga", 0.3451, 0.1758, 0.615], ["Ga", 0.5069, 0.5045, 0.619], ["Ga", 0.6779, 0.8432, 0.6159], ["Ga", 0.5044, 0.0076, 0.6141], ["Ga", 0.6758, 0.3427, 0.6122], ["Ga", 0.8405, 0.6724, 0.6194], ["Ga", 0.8406, 0.1758, 0.6165], ["N", 0.1727, 0.6744, 0.6029], ["N", 0.336, 0.0047, 0.6013], ["N", 0.1788, 0.179, 0.6012], ["N", 0.3413, 0.505, 0.6017], ["N", 0.5123, 0.8435, 0.6003], ["N", 0.508, 0.3426, 0.6013], ["N", 0.6729, 0.6723, 0.6039], ["N", 0.8446, 0.0094, 0.6026], ["N", 0.6743, 0.1737, 0.6006], ["N", 0.8426, 0.5108, 0.6014], ["N", 0.0026, 0.838, 0.6024], ["N", 0.004, 0.3401, 0.6012], ["Ga", 0.1666, 0.668, 0.5592], ["Ga", 0.3327, 0.9998, 0.5588], ["Ga", 0.1684, 0.1685, 0.5584], ["Ga", 0.3348, 0.4999, 0.5588], ["Ga", 0.5023, 0.8351, 0.5579], ["Ga", 0.5004, 0.3347, 0.5585], ["Ga", 0.6676, 0.6668, 0.56], ["Ga", 0.8347, 0.0013, 0.559], ["Ga", 0.6679, 0.1672, 0.5582], ["Ga", 0.8354, 0.5026, 0.5587], ["Ga", 0.9998, 0.833, 0.5595], ["Ga", 0.0002, 0.3343, 0.5587], ["N", 0.0, 0.5, 0.5446], ["N", 0.1667, 0.8333, 0.5446], ["N", 0.0, 0.0, 0.5446], ["N", 0.1667, 0.3333, 0.5446], ["N", 0.3333, 0.6667, 0.5446], ["N", 0.3333, 0.1667, 0.5446], ["N", 0.5, 0.5, 0.5446], ["N", 0.6667, 0.8333, 0.5446], ["N", 0.5, 0.0, 0.5446], ["N", 0.6667, 0.3333, 0.5446], ["N", 0.8333, 0.6667, 0.5446], ["N", 0.8333, 0.1667, 0.5446], ["Ga", 0.0, 0.5, 0.5017], ["Ga", 0.1667, 0.8333, 0.5017], ["Ga", 0.0, 0.0, 0.5017], ["Ga", 0.1667, 0.3333, 0.5017], ["Ga", 0.3333, 0.6667, 0.5017], ["Ga", 0.3333, 0.1667, 0.5017], ["Ga", 0.5, 0.5, 0.5017], ["Ga", 0.6667, 0.8333, 0.5017], ["Ga", 0.5, 0.0, 0.5017], ["Ga", 0.6667, 0.3333, 0.5017], ["Ga", 0.8333, 0.6667, 0.5017], ["Ga", 0.8333, 0.1667, 0.5017], ["N", 0.1667, 0.6667, 0.4876], ["N", 0.3333, 1.0, 0.4876], ["N", 0.1667, 0.1667, 0.4876], ["N", 0.3333, 0.5, 0.4876], ["N", 0.5, 0.8333, 0.4876], ["N", 0.5, 0.3333, 0.4876], ["N", 0.6667, 0.6667, 0.4876], ["N", 0.8333, 1.0, 0.4876], ["N", 0.6667, 0.1667, 0.4876], ["N", 0.8333, 0.5, 0.4876], ["N", 0.0, 0.8333, 0.4876], ["N", 1.0, 0.3333, 0.4876], ["Ga", 0.1667, 0.6667, 0.4447], ["Ga", 0.3333, 1.0, 0.4447], ["Ga", 0.1667, 0.1667, 0.4447], ["Ga", 0.3333, 0.5, 0.4447], ["Ga", 0.5, 0.8333, 0.4447], ["Ga", 0.5, 0.3333, 0.4447], ["Ga", 0.6667, 0.6667, 0.4447], ["Ga", 0.8333, 1.0, 0.4447], ["Ga", 0.6667, 0.1667, 0.4447], ["Ga", 0.8333, 0.5, 0.4447], ["Ga", 0.0, 0.8333, 0.4447], ["Ga", 1.0, 0.3333, 0.4447], ["N", 0.0, 0.5, 0.4306], ["N", 0.1667, 0.8333, 0.4306], ["N", 0.0, 0.0, 0.4306], ["N", 0.1667, 0.3333, 0.4306], ["N", 0.3333, 0.6667, 0.4306], ["N", 0.3333, 0.1667, 0.4306], ["N", 0.5, 0.5, 0.4306], ["N", 0.6667, 0.8333, 0.4306], ["N", 0.5, 0.0, 0.4306], ["N", 0.6667, 0.3333, 0.4306], ["N", 0.8333, 0.6667, 0.4306], ["N", 0.8333, 0.1667, 0.4306], ["Ga", 0.0, 0.5, 0.3877], ["Ga", 0.1667, 0.8333, 0.3877], ["Ga", 0.0, 0.0, 0.3877], ["Ga", 0.1667, 0.3333, 0.3877], ["Ga", 0.3333, 0.6667, 0.3877], ["Ga", 0.3333, 0.1667, 0.3877], ["Ga", 0.5, 0.5, 0.3877], ["Ga", 0.6667, 0.8333, 0.3877], ["Ga", 0.5, 0.0, 0.3877], ["Ga", 0.6667, 0.3333, 0.3877], ["Ga", 0.8333, 0.6667, 0.3877], ["Ga", 0.8333, 0.1667, 0.3877], ["N", 0.1667, 0.6667, 0.3736], ["N", 0.3333, 1.0, 0.3736], ["N", 0.1667, 0.1667, 0.3736], ["N", 0.3333, 0.5, 0.3736], ["N", 0.5, 0.8333, 0.3736], ["N", 0.5, 0.3333, 0.3736], ["N", 0.6667, 0.6667, 0.3736], ["N", 0.8333, 1.0, 0.3736], ["N", 0.6667, 0.1667, 0.3736], ["N", 0.8333, 0.5, 0.3736], ["N", 0.0, 0.8333, 0.3736], ["N", 1.0, 0.3333, 0.3736], ["H", 0.3333, 1.0, 0.3513], ["H", 0.1667, 0.1667, 0.3513], ["H", 0.3333, 0.5, 0.3513], ["H", 0.5, 0.8333, 0.3513], ["H", 0.6667, 0.6667, 0.3513], ["H", 0.6667, 0.1667, 0.3513], ["H", 0.8333, 0.5, 0.3513], ["H", 0.0, 0.8333, 0.3513], ["H", 1.0, 0.3333, 0.3513], ["Ga", 0.0075, 0.4952, 0.9968], ["Ga", 0.1644, 0.8281, 0.0006], ["Ga", 0.9982, 0.9911, 0.0014], ["Ga", 0.1644, 0.3231, 0.0014], ["Ga", 0.3346, 0.6667, 0.0027], ["Ga", 0.3351, 0.1634, 0.0002], ["Ga", 0.4957, 0.4911, 0.002], ["Ga", 0.6601, 0.8157, 0.9997], ["Ga", 0.4985, 0.996, 0.9989], ["Ga", 0.6798, 0.3278, 0.9978], ["Ga", 0.8334, 0.658, 0.0035], ["Ga", 0.8249, 0.1507, 0.9989], ["N", 0.1659, 0.6618, 0.0145], ["N", 0.3321, 0.9957, 0.0136], ["N", 0.1673, 0.1594, 0.0145], ["N", 0.3306, 0.4948, 0.0144], ["N", 0.5028, 0.8327, 0.0143], ["N", 0.5071, 0.3285, 0.0125], ["N", 0.663, 0.6542, 0.0157], ["N", 0.8284, 0.9877, 0.0142], ["N", 0.6649, 0.1585, 0.0142], ["N", 0.8416, 0.4931, 0.014], ["N", 0.9995, 0.8263, 0.0152], ["N", 0.9951, 0.3227, 0.012], ["Ga", 0.1655, 0.6656, 0.0571], ["Ga", 0.3336, 0.9994, 0.0567], ["Ga", 0.1668, 0.1655, 0.0573], ["Ga", 0.333, 0.4995, 0.0576], ["Ga", 0.5014, 0.8347, 0.0571], ["Ga", 0.502, 0.3326, 0.0565], ["Ga", 0.6663, 0.6659, 0.0579], ["Ga", 0.8323, 0.9986, 0.0568], ["Ga", 0.6665, 0.1657, 0.0567], ["Ga", 0.8345, 0.498, 0.0568], ["Ga", 0.0004, 0.8328, 0.0577], ["Ga", 0.9984, 0.3322, 0.0561], ["N", 0.0, 0.5, 0.071], ["N", 0.1667, 0.8333, 0.071], ["N", 0.0, 0.0, 0.071], ["N", 0.1667, 0.3333, 0.071], ["N", 0.3333, 0.6667, 0.071], ["N", 0.3333, 0.1667, 0.071], ["N", 0.5, 0.5, 0.071], ["N", 0.6667, 0.8333, 0.071], ["N", 0.5, 0.0, 0.071], ["N", 0.6667, 0.3333, 0.071], ["N", 0.8333, 0.6667, 0.071], ["N", 0.8333, 0.1667, 0.071], ["Ga", 0.0, 0.5, 0.114], ["Ga", 0.1667, 0.8333, 0.114], ["Ga", 0.0, 0.0, 0.114], ["Ga", 0.1667, 0.3333, 0.114], ["Ga", 0.3333, 0.6667, 0.114], ["Ga", 0.3333, 0.1667, 0.114], ["Ga", 0.5, 0.5, 0.114], ["Ga", 0.6667, 0.8333, 0.114], ["Ga", 0.5, 0.0, 0.114], ["Ga", 0.6667, 0.3333, 0.114], ["Ga", 0.8333, 0.6667, 0.114], ["Ga", 0.8333, 0.1667, 0.114], ["N", 0.1667, 0.6667, 0.128], ["N", 0.3333, 1.0, 0.128], ["N", 0.1667, 0.1667, 0.128], ["N", 0.3333, 0.5, 0.128], ["N", 0.5, 0.8333, 0.128], ["N", 0.5, 0.3333, 0.128], ["N", 0.6667, 0.6667, 0.128], ["N", 0.8333, 1.0, 0.128], ["N", 0.6667, 0.1667, 0.128], ["N", 0.8333, 0.5, 0.128], ["N", 0.0, 0.8333, 0.128], ["N", 1.0, 0.3333, 0.128], ["Ga", 0.1667, 0.6667, 0.171], ["Ga", 0.3333, 1.0, 0.171], ["Ga", 0.1667, 0.1667, 0.171], ["Ga", 0.3333, 0.5, 0.171], ["Ga", 0.5, 0.8333, 0.171], ["Ga", 0.5, 0.3333, 0.171], ["Ga", 0.6667, 0.6667, 0.171], ["Ga", 0.8333, 1.0, 0.171], ["Ga", 0.6667, 0.1667, 0.171], ["Ga", 0.8333, 0.5, 0.171], ["Ga", 0.0, 0.8333, 0.171], ["Ga", 1.0, 0.3333, 0.171], ["N", 0.0, 0.5, 0.185], ["N", 0.1667, 0.8333, 0.185], ["N", 0.0, 0.0, 0.185], ["N", 0.1667, 0.3333, 0.185], ["N", 0.3333, 0.6667, 0.185], ["N", 0.3333, 0.1667, 0.185], ["N", 0.5, 0.5, 0.185], ["N", 0.6667, 0.8333, 0.185], ["N", 0.5, 0.0, 0.185], ["N", 0.6667, 0.3333, 0.185], ["N", 0.8333, 0.6667, 0.185], ["N", 0.8333, 0.1667, 0.185], ["Ga", 0.0, 0.5, 0.2279], ["Ga", 0.1667, 0.8333, 0.2279], ["Ga", 0.0, 0.0, 0.2279], ["Ga", 0.1667, 0.3333, 0.2279], ["Ga", 0.3333, 0.6667, 0.2279], ["Ga", 0.3333, 0.1667, 0.2279], ["Ga", 0.5, 0.5, 0.2279], ["Ga", 0.6667, 0.8333, 0.2279], ["Ga", 0.5, 0.0, 0.2279], ["Ga", 0.6667, 0.3333, 0.2279], ["Ga", 0.8333, 0.6667, 0.2279], ["Ga", 0.8333, 0.1667, 0.2279], ["N", 0.1667, 0.6667, 0.242], ["N", 0.3333, 1.0, 0.242], ["N", 0.1667, 0.1667, 0.242], ["N", 0.3333, 0.5, 0.242], ["N", 0.5, 0.8333, 0.242], ["N", 0.5, 0.3333, 0.242], ["N", 0.6667, 0.6667, 0.242], ["N", 0.8333, 1.0, 0.242], ["N", 0.6667, 0.1667, 0.242], ["N", 0.8333, 0.5, 0.242], ["N", 0.0, 0.8333, 0.242], ["N", 1.0, 0.3333, 0.242], ["H", 0.3333, 1.0, 0.2644], ["H", 0.1667, 0.1667, 0.2644], ["H", 0.3333, 0.5, 0.2644], ["H", 0.5, 0.8333, 0.2644], ["H", 0.6667, 0.6667, 0.2644], ["H", 0.6667, 0.1667, 0.2644], ["H", 0.8333, 0.5, 0.2644], ["H", 0.0, 0.8333, 0.2644], ["H", 1.0, 0.3333, 0.2644], ["Al", 0.837, 0.4314, 0.8564], ["Al", 0.7911, 0.8656, 0.7323], ["O", 0.1555, 0.78, 0.8567], ["O", 0.677, 0.3375, 0.6538], ["O", 0.2617, 0.3546, 0.8064], ["Zr", 0.0525, 0.8981, 0.9233], ["Al", 0.9707, 0.7413, 0.8676], ["Al", 0.66, 0.6075, 0.9455], ["O", 0.132, 0.3509, 0.7589], ["Al", 0.1189, 0.408, 0.9375], ["Al", 0.236, 0.1679, 0.8004], ["N", 0.8352, 0.4005, 0.8973], ["Al", 0.3056, 0.861, 0.8822], ["Al", 0.8214, 0.477, 0.6767], ["N", 0.2723, 0.0139, 0.7097], ["O", 0.5836, 0.8895, 0.8143], ["N", 0.6591, 0.5081, 0.913], ["O", 0.8642, 0.373, 0.7027], ["O", 0.4226, 0.0287, 0.8643], ["Zr", 0.2538, 0.0894, 0.8709], ["N", 0.3857, 0.7453, 0.7561], ["O", 0.3696, 0.2849, 0.7096], ["Al", 0.6438, 0.7725, 0.7997], ["Al", 0.1988, 0.0387, 0.672], ["Al", 0.3919, 0.1624, 0.737], ["O", 0.7966, 0.2171, 0.7579], ["O", 0.9542, 0.175, 0.8007], ["N", 0.8329, 0.6483, 0.662], ["Al", 0.4574, 0.6528, 0.942], ["N", 0.8428, 0.1873, 0.6592], ["Zr", 0.4821, 0.9425, 0.7812], ["Al", 0.1472, 0.2788, 0.8853], ["N", 0.6501, 0.7044, 0.7148], ["Zr", 0.3615, 0.6142, 0.8799], ["Zr", 0.1328, 0.7125, 0.8145], ["N", 0.5216, 0.0091, 0.655], ["O", 0.8052, 0.6209, 0.9638], ["O", 0.195, 0.4369, 0.8663], ["O", 0.3582, 0.1798, 0.6565], ["Al", 0.3198, 0.3197, 0.9395], ["O", 0.4969, 0.0305, 0.9584], ["Al", 0.6704, 0.1788, 0.6681], ["N", 0.2685, 0.2369, 0.9024], ["O", 0.5379, 0.678, 0.9058], ["N", 0.9023, 0.5928, 0.8335], ["N", 0.9597, 0.9029, 0.7034], ["Al", 0.338, 0.5229, 0.6674], ["Al", 0.5362, 0.247, 0.8274], ["O", 0.0726, 0.1838, 0.8526], ["O", 0.478, 0.5199, 0.8602], ["Zr", 0.6919, 0.2871, 0.7334], ["O", 0.7399, 0.3178, 0.9597], ["Al", 0.998, 0.7718, 0.6818], ["O", 0.5981, 0.4244, 0.8109], ["Zr", 0.2899, 0.5482, 0.7798], ["O", 0.7098, 0.1084, 0.9024], ["Al", 0.4148, 0.0029, 0.6888], ["O", 0.0737, 0.0148, 0.8102], ["O", 0.9684, 0.9639, 0.962], ["Zr", 0.6205, 0.522, 0.7458], ["O", 0.4746, 0.4924, 0.9584], ["O", 0.8108, 0.4961, 0.7658], ["O", 0.8007, 0.0116, 0.8575], ["O", 0.7803, 0.7247, 0.8682], ["O", 0.5391, 0.3177, 0.7536], ["Al", 0.7739, 0.5491, 0.8024], ["O", 0.4282, 0.8514, 0.7004], ["O", 0.981, 0.4911, 0.6575], ["O", 0.49, 0.0778, 0.7526], ["O", 0.7783, 0.0875, 0.9591], ["Al", 0.8546, 0.9056, 0.8768], ["O", 0.898, 0.309, 0.8512], ["N", 0.27, 0.5417, 0.7038], ["O", 0.6462, 0.3293, 0.8586], ["Al", 0.9385, 0.0493, 0.828], ["O", 0.3486, 0.6993, 0.9621], ["Zr", 0.8788, 0.5286, 0.9325], ["O", 0.861, 0.9241, 0.914], ["Zr", 0.0797, 0.3512, 0.8271], ["O", 0.5843, 0.1228, 0.8163], ["Al", 0.6416, 0.3469, 0.8976], ["O", 0.8175, 0.8748, 0.8151], ["Al", 0.5135, 0.7061, 0.7385], ["Al", 0.6646, 0.1488, 0.939], ["Al", 0.6236, 0.601, 0.8843], ["Al", 0.6656, 0.6092, 0.6826], ["O", 0.9362, 0.9574, 0.7585], ["Al", 0.9948, 0.3506, 0.6775], ["Al", 0.502, 0.3207, 0.6809], ["O", 0.1679, 0.3875, 0.6552], ["O", 0.4347, 0.81, 0.8646], ["Zr", 0.2419, 0.6964, 0.7212], ["N", 0.0383, 0.9373, 0.874], ["O", 0.2476, 0.1277, 0.7623], ["O", 0.3387, 0.1825, 0.9589], ["O", 0.0577, 0.0618, 0.6553], ["N", 0.2604, 0.9703, 0.9091], ["N", 0.9806, 0.7042, 0.9083], ["N", 0.6472, 0.7701, 0.9582], ["Al", 0.9791, 0.6189, 0.7524], ["O", 0.2731, 0.7174, 0.907], ["O", 0.2951, 0.5012, 0.9224], ["Al", 0.9325, 0.8615, 0.7906], ["O", 0.1194, 0.593, 0.7599], ["Zr", 0.9378, 0.1716, 0.7531], ["O", 0.5447, 0.2011, 0.9186], ["O", 0.69, 0.8713, 0.6589], ["N", 0.6751, 0.4657, 0.7051], ["O", 0.8003, 0.0219, 0.7194], ["Al", 0.2045, 0.7021, 0.943], ["Al", 0.442, 0.437, 0.824], ["N", 0.055, 0.5193, 0.9538], ["N", 0.0476, 0.7148, 0.7179], ["Zr", 0.5934, 0.0019, 0.8505], ["Zr", 0.0974, 0.9221, 0.7353], ["O", 0.304, 0.8804, 0.8005], ["N", 0.4937, 0.4914, 0.662], ["O", 0.0337, 0.2407, 0.7057], ["O", 0.0228, 0.7716, 0.7777], ["N", 0.4278, 0.5131, 0.7499], ["O", 0.0197, 0.2841, 0.9091], ["O", 0.7461, 0.6761, 0.7832], ["O", 0.6545, 0.8345, 0.7621], ["O", 0.1623, 0.8229, 0.9598], ["Zr", 0.255, 0.3688, 0.7239], ["Al", 0.3905, 0.0815, 0.9361], ["Zr", 0.8892, 0.0386, 0.6798], ["Al", 0.8044, 0.9444, 0.9476], ["N", 0.3611, 0.2183, 0.8314], ["Al", 0.5202, 0.8507, 0.6676], ["O", 0.3948, 0.6895, 0.6518], ["O", 0.482, 0.6081, 0.8064], ["N", 0.1765, 0.5573, 0.8161], ["Al", 0.8647, 0.2521, 0.8901], ["N", 0.1606, 0.8649, 0.6594], ["N", 0.5579, 0.1819, 0.6993], ["O", 0.1754, 0.3154, 0.9606]]}, "structure_after_r2scan": {"lattice_angstrom": [[9.567, 5.524, 0.0], [-9.567, 5.524, 0.0], [0.0, 0.0, 45.575]], "sites_fractional": [["Ga", 0.0028, 0.5061, 0.6169], ["Ga", 0.1676, 0.8415, 0.6193], ["Ga", 0.0117, 0.0111, 0.6145], ["Ga", 0.1667, 0.3411, 0.6152], ["Ga", 0.3412, 0.676, 0.6121], ["Ga", 0.3419, 0.1752, 0.615], ["Ga", 0.503, 0.504, 0.619], ["Ga", 0.6743, 0.8429, 0.616], ["Ga", 0.5015, 0.0073, 0.6142], ["Ga", 0.6732, 0.3424, 0.6123], ["Ga", 0.837, 0.6718, 0.6193], ["Ga", 0.8368, 0.1752, 0.6167], ["N", 0.1701, 0.6742, 0.6031], ["N", 0.3333, 0.0045, 0.6013], ["N", 0.1759, 0.1786, 0.6013], ["N", 0.3382, 0.5047, 0.6016], ["N", 0.5092, 0.8431, 0.6003], ["N", 0.5053, 0.3422, 0.6014], ["N", 0.6696, 0.6721, 0.6038], ["N", 0.8411, 0.0088, 0.6025], ["N", 0.6712, 0.1734, 0.6006], ["N", 0.8401, 0.5105, 0.6014], ["N", 0.9996, 0.838, 0.6023], ["N", 0.0011, 0.3399, 0.6012], ["Ga", 0.1661, 0.6679, 0.5595], ["Ga", 0.3324, 0.9998, 0.5589], ["Ga", 0.1682, 0.1685, 0.5585], ["Ga", 0.3345, 0.4998, 0.5588], ["Ga", 0.5021, 0.8351, 0.558], ["Ga", 0.5001, 0.3348, 0.5586], ["Ga", 0.6673, 0.6669, 0.5601], ["Ga", 0.8344, 0.0013, 0.5591], ["Ga", 0.6675, 0.1671, 0.5583], ["Ga", 0.8352, 0.5026, 0.5588], ["Ga", 0.9995, 0.833, 0.5595], ["Ga", 0.9998, 0.3342, 0.5588], ["N", 0.0, 0.5, 0.5446], ["N", 0.1667, 0.8333, 0.5446], ["N", 0.0, 0.0, 0.5446], ["N", 0.1667, 0.3333, 0.5446], ["N", 0.3333, 0.6667, 0.5446], ["N", 0.3333, 0.1667, 0.5446], ["N", 0.5, 0.5, 0.5446], ["N", 0.6667, 0.8333, 0.5446], ["N", 0.5, 0.0, 0.5446], ["N", 0.6667, 0.3333, 0.5446], ["N", 0.8333, 0.6667, 0.5446], ["N", 0.8333, 0.1667, 0.5446], ["Ga", 0.0, 0.5, 0.5017], ["Ga", 0.1667, 0.8333, 0.5017], ["Ga", 0.0, 0.0, 0.5017], ["Ga", 0.1667, 0.3333, 0.5017], ["Ga", 0.3333, 0.6667, 0.5017], ["Ga", 0.3333, 0.1667, 0.5017], ["Ga", 0.5, 0.5, 0.5017], ["Ga", 0.6667, 0.8333, 0.5017], ["Ga", 0.5, 0.0, 0.5017], ["Ga", 0.6667, 0.3333, 0.5017], ["Ga", 0.8333, 0.6667, 0.5017], ["Ga", 0.8333, 0.1667, 0.5017], ["N", 0.1667, 0.6667, 0.4876], ["N", 0.3333, 1.0, 0.4876], ["N", 0.1667, 0.1667, 0.4876], ["N", 0.3333, 0.5, 0.4876], ["N", 0.5, 0.8333, 0.4876], ["N", 0.5, 0.3333, 0.4876], ["N", 0.6667, 0.6667, 0.4876], ["N", 0.8333, 1.0, 0.4876], ["N", 0.6667, 0.1667, 0.4876], ["N", 0.8333, 0.5, 0.4876], ["N", 0.0, 0.8333, 0.4876], ["N", 1.0, 0.3333, 0.4876], ["Ga", 0.1667, 0.6667, 0.4447], ["Ga", 0.3333, 1.0, 0.4447], ["Ga", 0.1667, 0.1667, 0.4447], ["Ga", 0.3333, 0.5, 0.4447], ["Ga", 0.5, 0.8333, 0.4447], ["Ga", 0.5, 0.3333, 0.4447], ["Ga", 0.6667, 0.6667, 0.4447], ["Ga", 0.8333, 1.0, 0.4447], ["Ga", 0.6667, 0.1667, 0.4447], ["Ga", 0.8333, 0.5, 0.4447], ["Ga", 0.0, 0.8333, 0.4447], ["Ga", 1.0, 0.3333, 0.4447], ["N", 0.0, 0.5, 0.4306], ["N", 0.1667, 0.8333, 0.4306], ["N", 0.0, 0.0, 0.4306], ["N", 0.1667, 0.3333, 0.4306], ["N", 0.3333, 0.6667, 0.4306], ["N", 0.3333, 0.1667, 0.4306], ["N", 0.5, 0.5, 0.4306], ["N", 0.6667, 0.8333, 0.4306], ["N", 0.5, 0.0, 0.4306], ["N", 0.6667, 0.3333, 0.4306], ["N", 0.8333, 0.6667, 0.4306], ["N", 0.8333, 0.1667, 0.4306], ["Ga", 0.0, 0.5, 0.3877], ["Ga", 0.1667, 0.8333, 0.3877], ["Ga", 0.0, 0.0, 0.3877], ["Ga", 0.1667, 0.3333, 0.3877], ["Ga", 0.3333, 0.6667, 0.3877], ["Ga", 0.3333, 0.1667, 0.3877], ["Ga", 0.5, 0.5, 0.3877], ["Ga", 0.6667, 0.8333, 0.3877], ["Ga", 0.5, 0.0, 0.3877], ["Ga", 0.6667, 0.3333, 0.3877], ["Ga", 0.8333, 0.6667, 0.3877], ["Ga", 0.8333, 0.1667, 0.3877], ["N", 0.1667, 0.6667, 0.3736], ["N", 0.3333, 1.0, 0.3736], ["N", 0.1667, 0.1667, 0.3736], ["N", 0.3333, 0.5, 0.3736], ["N", 0.5, 0.8333, 0.3736], ["N", 0.5, 0.3333, 0.3736], ["N", 0.6667, 0.6667, 0.3736], ["N", 0.8333, 1.0, 0.3736], ["N", 0.6667, 0.1667, 0.3736], ["N", 0.8333, 0.5, 0.3736], ["N", 0.0, 0.8333, 0.3736], ["N", 1.0, 0.3333, 0.3736], ["H", 0.3333, 1.0, 0.3513], ["H", 0.1667, 0.1667, 0.3513], ["H", 0.3333, 0.5, 0.3513], ["H", 0.5, 0.8333, 0.3513], ["H", 0.6667, 0.6667, 0.3513], ["H", 0.6667, 0.1667, 0.3513], ["H", 0.8333, 0.5, 0.3513], ["H", 0.0, 0.8333, 0.3513], ["H", 1.0, 0.3333, 0.3513], ["Ga", 0.0029, 0.4954, 0.9963], ["Ga", 0.16, 0.8278, 0.0002], ["Ga", 0.9933, 0.9905, 0.0007], ["Ga", 0.1598, 0.323, 0.001], ["Ga", 0.3303, 0.667, 0.0024], ["Ga", 0.3306, 0.1628, 0.9997], ["Ga", 0.4915, 0.491, 0.0014], ["Ga", 0.655, 0.8148, 0.9994], ["Ga", 0.494, 0.9961, 0.9986], ["Ga", 0.6752, 0.3278, 0.9975], ["Ga", 0.8282, 0.6571, 0.0029], ["Ga", 0.8197, 0.1498, 0.9985], ["N", 0.1619, 0.6617, 0.0144], ["N", 0.3281, 0.9956, 0.0135], ["N", 0.1629, 0.1588, 0.0142], ["N", 0.3267, 0.4948, 0.0142], ["N", 0.4986, 0.8328, 0.0141], ["N", 0.5027, 0.3285, 0.0122], ["N", 0.6588, 0.6539, 0.0156], ["N", 0.8244, 0.9876, 0.014], ["N", 0.6608, 0.1585, 0.0141], ["N", 0.8375, 0.493, 0.0138], ["N", 0.9948, 0.8258, 0.0148], ["N", 0.9909, 0.3225, 0.0119], ["Ga", 0.165, 0.6657, 0.057], ["Ga", 0.3331, 0.9994, 0.0566], ["Ga", 0.1662, 0.1653, 0.0571], ["Ga", 0.3326, 0.4996, 0.0573], ["Ga", 0.501, 0.8348, 0.0569], ["Ga", 0.5016, 0.3327, 0.0562], ["Ga", 0.6658, 0.6658, 0.0578], ["Ga", 0.8319, 0.9987, 0.0566], ["Ga", 0.666, 0.1656, 0.0565], ["Ga", 0.8343, 0.4981, 0.0565], ["Ga", 0.9998, 0.8328, 0.0573], ["Ga", 0.9977, 0.3322, 0.0559], ["N", 0.0, 0.5, 0.071], ["N", 0.1667, 0.8333, 0.071], ["N", 0.0, 0.0, 0.071], ["N", 0.1667, 0.3333, 0.071], ["N", 0.3333, 0.6667, 0.071], ["N", 0.3333, 0.1667, 0.071], ["N", 0.5, 0.5, 0.071], ["N", 0.6667, 0.8333, 0.071], ["N", 0.5, 0.0, 0.071], ["N", 0.6667, 0.3333, 0.071], ["N", 0.8333, 0.6667, 0.071], ["N", 0.8333, 0.1667, 0.071], ["Ga", 0.0, 0.5, 0.114], ["Ga", 0.1667, 0.8333, 0.114], ["Ga", 0.0, 0.0, 0.114], ["Ga", 0.1667, 0.3333, 0.114], ["Ga", 0.3333, 0.6667, 0.114], ["Ga", 0.3333, 0.1667, 0.114], ["Ga", 0.5, 0.5, 0.114], ["Ga", 0.6667, 0.8333, 0.114], ["Ga", 0.5, 0.0, 0.114], ["Ga", 0.6667, 0.3333, 0.114], ["Ga", 0.8333, 0.6667, 0.114], ["Ga", 0.8333, 0.1667, 0.114], ["N", 0.1667, 0.6667, 0.128], ["N", 0.3333, 1.0, 0.128], ["N", 0.1667, 0.1667, 0.128], ["N", 0.3333, 0.5, 0.128], ["N", 0.5, 0.8333, 0.128], ["N", 0.5, 0.3333, 0.128], ["N", 0.6667, 0.6667, 0.128], ["N", 0.8333, 1.0, 0.128], ["N", 0.6667, 0.1667, 0.128], ["N", 0.8333, 0.5, 0.128], ["N", 0.0, 0.8333, 0.128], ["N", 1.0, 0.3333, 0.128], ["Ga", 0.1667, 0.6667, 0.171], ["Ga", 0.3333, 1.0, 0.171], ["Ga", 0.1667, 0.1667, 0.171], ["Ga", 0.3333, 0.5, 0.171], ["Ga", 0.5, 0.8333, 0.171], ["Ga", 0.5, 0.3333, 0.171], ["Ga", 0.6667, 0.6667, 0.171], ["Ga", 0.8333, 1.0, 0.171], ["Ga", 0.6667, 0.1667, 0.171], ["Ga", 0.8333, 0.5, 0.171], ["Ga", 0.0, 0.8333, 0.171], ["Ga", 1.0, 0.3333, 0.171], ["N", 0.0, 0.5, 0.185], ["N", 0.1667, 0.8333, 0.185], ["N", 0.0, 0.0, 0.185], ["N", 0.1667, 0.3333, 0.185], ["N", 0.3333, 0.6667, 0.185], ["N", 0.3333, 0.1667, 0.185], ["N", 0.5, 0.5, 0.185], ["N", 0.6667, 0.8333, 0.185], ["N", 0.5, 0.0, 0.185], ["N", 0.6667, 0.3333, 0.185], ["N", 0.8333, 0.6667, 0.185], ["N", 0.8333, 0.1667, 0.185], ["Ga", 0.0, 0.5, 0.2279], ["Ga", 0.1667, 0.8333, 0.2279], ["Ga", 0.0, 0.0, 0.2279], ["Ga", 0.1667, 0.3333, 0.2279], ["Ga", 0.3333, 0.6667, 0.2279], ["Ga", 0.3333, 0.1667, 0.2279], ["Ga", 0.5, 0.5, 0.2279], ["Ga", 0.6667, 0.8333, 0.2279], ["Ga", 0.5, 0.0, 0.2279], ["Ga", 0.6667, 0.3333, 0.2279], ["Ga", 0.8333, 0.6667, 0.2279], ["Ga", 0.8333, 0.1667, 0.2279], ["N", 0.1667, 0.6667, 0.242], ["N", 0.3333, 1.0, 0.242], ["N", 0.1667, 0.1667, 0.242], ["N", 0.3333, 0.5, 0.242], ["N", 0.5, 0.8333, 0.242], ["N", 0.5, 0.3333, 0.242], ["N", 0.6667, 0.6667, 0.242], ["N", 0.8333, 1.0, 0.242], ["N", 0.6667, 0.1667, 0.242], ["N", 0.8333, 0.5, 0.242], ["N", 0.0, 0.8333, 0.242], ["N", 1.0, 0.3333, 0.242], ["H", 0.3333, 1.0, 0.2644], ["H", 0.1667, 0.1667, 0.2644], ["H", 0.3333, 0.5, 0.2644], ["H", 0.5, 0.8333, 0.2644], ["H", 0.6667, 0.6667, 0.2644], ["H", 0.6667, 0.1667, 0.2644], ["H", 0.8333, 0.5, 0.2644], ["H", 0.0, 0.8333, 0.2644], ["H", 1.0, 0.3333, 0.2644], ["Al", 0.8237, 0.43, 0.8563], ["Al", 0.779, 0.8662, 0.7326], ["O", 0.1439, 0.7796, 0.8562], ["O", 0.6735, 0.3387, 0.6536], ["O", 0.25, 0.3565, 0.8062], ["Zr", 0.0413, 0.8989, 0.9224], ["Al", 0.9589, 0.7405, 0.8672], ["Al", 0.6495, 0.6058, 0.9449], ["O", 0.1209, 0.3539, 0.7584], ["Al", 0.1076, 0.4055, 0.9373], ["Al", 0.2226, 0.1701, 0.8003], ["N", 0.821, 0.397, 0.8971], ["Al", 0.2939, 0.86, 0.8816], ["Al", 0.8145, 0.4772, 0.6771], ["N", 0.2616, 0.0133, 0.7097], ["O", 0.5721, 0.8911, 0.8139], ["N", 0.6469, 0.5063, 0.9126], ["O", 0.8523, 0.3682, 0.7023], ["O", 0.4106, 0.0283, 0.8637], ["Zr", 0.2423, 0.0894, 0.8703], ["N", 0.3748, 0.745, 0.7556], ["O", 0.3589, 0.2838, 0.7093], ["Al", 0.6324, 0.7735, 0.7995], ["Al", 0.1918, 0.0406, 0.6722], ["Al", 0.3788, 0.1624, 0.7371], ["O", 0.7854, 0.2162, 0.7576], ["O", 0.9427, 0.1765, 0.8006], ["N", 0.8267, 0.6487, 0.6618], ["Al", 0.4461, 0.6495, 0.9418], ["N", 0.8366, 0.1871, 0.6589], ["Zr", 0.4713, 0.9433, 0.7809], ["Al", 0.1352, 0.2781, 0.8851], ["N", 0.6403, 0.7045, 0.7148], ["Zr", 0.3492, 0.6135, 0.8797], ["Zr", 0.1212, 0.7112, 0.8139], ["N", 0.5165, 0.01, 0.6552], ["O", 0.7914, 0.6147, 0.9637], ["O", 0.1822, 0.4368, 0.8667], ["O", 0.3516, 0.1794, 0.6564], ["Al", 0.3088, 0.3171, 0.939], ["O", 0.4869, 0.0291, 0.9582], ["Al", 0.6651, 0.1805, 0.6686], ["N", 0.2561, 0.235, 0.902], ["O", 0.5262, 0.6766, 0.9057], ["N", 0.8903, 0.5919, 0.8333], ["N", 0.95, 0.9031, 0.7034], ["Al", 0.3307, 0.5224, 0.6678], ["Al", 0.523, 0.2474, 0.8272], ["O", 0.0617, 0.1848, 0.8523], ["O", 0.4654, 0.52, 0.8599], ["Zr", 0.6783, 0.2848, 0.7336], ["O", 0.7299, 0.3161, 0.9593], ["Al", 0.9916, 0.7725, 0.6818], ["O", 0.5852, 0.4246, 0.8103], ["Zr", 0.2788, 0.5502, 0.7801], ["O", 0.6972, 0.1063, 0.9025], ["Al", 0.4051, 0.0029, 0.6886], ["O", 0.0611, 0.0167, 0.8098], ["O", 0.9577, 0.9608, 0.9614], ["Zr", 0.6109, 0.5233, 0.7458], ["O", 0.4637, 0.4904, 0.9582], ["O", 0.7999, 0.497, 0.7655], ["O", 0.7899, 0.0128, 0.8573], ["O", 0.7674, 0.7234, 0.8679], ["O", 0.5267, 0.3181, 0.753], ["Al", 0.7612, 0.5492, 0.8022], ["O", 0.4161, 0.8499, 0.6998], ["O", 0.9752, 0.4909, 0.6576], ["O", 0.48, 0.0789, 0.7521], ["O", 0.7681, 0.0854, 0.9591], ["Al", 0.8411, 0.904, 0.8764], ["O", 0.8846, 0.308, 0.8511], ["N", 0.2571, 0.5403, 0.7037], ["O", 0.6327, 0.3306, 0.8584], ["Al", 0.9265, 0.0504, 0.8279], ["O", 0.3398, 0.6985, 0.9619], ["Zr", 0.869, 0.5272, 0.9317], ["O", 0.848, 0.9228, 0.9135], ["Zr", 0.0677, 0.3523, 0.8275], ["O", 0.5725, 0.1243, 0.8161], ["Al", 0.6282, 0.345, 0.8974], ["O", 0.8054, 0.8752, 0.8151], ["Al", 0.5037, 0.7068, 0.7386], ["Al", 0.6535, 0.148, 0.9387], ["Al", 0.6107, 0.5991, 0.884], ["Al", 0.659, 0.6095, 0.6828], ["O", 0.9248, 0.9583, 0.7584], ["Al", 0.9875, 0.3505, 0.6778], ["Al", 0.4943, 0.3211, 0.6812], ["O", 0.1628, 0.3877, 0.6548], ["O", 0.423, 0.8095, 0.8643], ["Zr", 0.2319, 0.6976, 0.7211], ["N", 0.0252, 0.936, 0.8734], ["O", 0.2344, 0.131, 0.7619], ["O", 0.3285, 0.1807, 0.9586], ["O", 0.0508, 0.0614, 0.6551], ["N", 0.2487, 0.9692, 0.9084], ["N", 0.9682, 0.7032, 0.908], ["N", 0.6372, 0.7677, 0.9579], ["Al", 0.9692, 0.621, 0.7527], ["O", 0.2608, 0.7171, 0.9067], ["O", 0.2834, 0.4999, 0.9222], ["Al", 0.9209, 0.8627, 0.7907], ["O", 0.1102, 0.5985, 0.7612], ["Zr", 0.9279, 0.1722, 0.7535], ["O", 0.5327, 0.1993, 0.9185], ["O", 0.6846, 0.8731, 0.6586], ["N", 0.6671, 0.466, 0.7049], ["O", 0.7907, 0.0225, 0.7193], ["Al", 0.1957, 0.7016, 0.9428], ["Al", 0.4302, 0.4385, 0.8235], ["N", 0.0458, 0.519, 0.9536], ["N", 0.0366, 0.7137, 0.7179], ["Zr", 0.5803, 0.0025, 0.8501], ["Zr", 0.0857, 0.9226, 0.7354], ["O", 0.2919, 0.8796, 0.7995], ["N", 0.4868, 0.4906, 0.6619], ["O", 0.0257, 0.2398, 0.7053], ["O", 0.0113, 0.7734, 0.7775], ["N", 0.4176, 0.5136, 0.7497], ["O", 0.0075, 0.2825, 0.9089], ["O", 0.7356, 0.6775, 0.7828], ["O", 0.6438, 0.8359, 0.762], ["O", 0.1544, 0.822, 0.9597], ["Zr", 0.2465, 0.3694, 0.7243], ["Al", 0.3787, 0.0784, 0.9357], ["Zr", 0.8836, 0.0403, 0.6802], ["Al", 0.7932, 0.9425, 0.9471], ["N", 0.3481, 0.2183, 0.831], ["Al", 0.5142, 0.851, 0.6678], ["O", 0.3907, 0.6891, 0.6519], ["O", 0.4712, 0.61, 0.8061], ["N", 0.1662, 0.5577, 0.8165], ["Al", 0.8517, 0.2488, 0.8898], ["N", 0.1551, 0.8667, 0.6594], ["N", 0.548, 0.1819, 0.6988], ["O", 0.1652, 0.3134, 0.9604]]}, "definitions": "The barrier for holes is the channel's valence edge less the insulator's, and that for electrons is the insulator's conduction edge less the channel's. By our own rule, the glass's valence edge passes over one filled level for every 20 anions, which in oxides usually puts it 0.2 to 0.7 eV under the highest, and with nitrogen can put it further. Its conduction edge passes over up to as many empty levels that are spread over fewer than ten atoms.", "run_times": ["r²SCAN and HSE06 on the channel's crystal (4 atoms): 11 s on 16 vCPUs (Intel Xeon).", "melt, quench and vibrations of the glass with PET-MAD, 6 runs (122 atoms): 2,554 to 2,665 s each on 4 vCPUs (AMD EPYC).", "r²SCAN relaxation of the glass in the DFT code, 6 runs (122 atoms): 115 to 336 s each on 16 vCPUs (AMD EPYC, Intel Xeon).", "levels of the glass in the DFT code, once with HSE06 and twice with dielectric-dependent PBE0, 6 runs (122 atoms): 195 to 319 s each on 16 vCPUs (AMD EPYC, Intel Xeon).", "melt and quench of the insulator on the channel with PET-MAD, 10 runs (305 atoms): 1,423 to 2,037 s each on 16 vCPUs (AMD EPYC).", "r²SCAN relaxation of the stack in the DFT code, 10 runs (395 atoms): 333 to 900 s each on 16 vCPUs (AMD EPYC, Intel Xeon)."]}